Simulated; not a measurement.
{"formula": "LaBiO3", "space_group": "C2/c", "property": "effective masses", "method": {"name": "r²SCAN without spin–orbit coupling or phonons, as the bare bands' conductivity masses, averaged over each edge's carriers at 300 K", "program": "The DFT code and BoltzTraP2 26.3.1", "known_error": "We have no test on bands as narrow as its holes', whose masses depend strongly on the functional, and whose real carriers often hop as small polarons, while in our tests the electrons' masses of 12 semiconductors were 8% off HSE06's."}, "notes": ["A carrier's mass is the harmonic mean over directions.", "The distance to the next band is the least at one k-point, among the states within 0.1 eV of the edge.", "Spin–orbit coupling on its heavy atoms can change the masses markedly.", "Coordinates of k are in the reciprocal axes of the conventional cell.", "The remaining notes are on the crystal's structure and ground state.", "With spin–orbit coupling a gap in r²SCAN is usually too narrow, so it needn't be nearer the real one than the gap without."], "caution": "The crystal's structure or ground state is in some doubt; see the notes after the results.", "values": {"electron_mass_mₑ": 0.64, "electron_masses_by_direction_mₑ": {"along b": 0.46, "at 3° from a": 0.51, "at 3° from the normal to the ab plane": 1.7}, "electron_density_of_states_mass_mₑ": 1.1, "effective_density_of_conduction_states_at_300_K_per_cm3": 3.1e+19, "conduction_bottom_at": "zone-boundary point k = (0.5, 0.5, −0.5)", "distance_to_the_next_conduction_band_eV": 0.54, "hole_mass_mₑ": 5.8, "hole_masses_by_direction_mₑ": {"at 8° from [101]": 3.3, "at 10° from [10−1]": 8.2, "along b": 10}, "hole_density_of_states_mass_mₑ": 13, "effective_density_of_valence_states_at_300_K_per_cm3": 1.2e+21, "valence_top_at": "zone-boundary point k = (0.5, 0.5, −0.5)", "distance_to_the_next_valence_band_eV": 0.0}, "structure": {"cell": {"a": 10.964, "b": 6.591, "c": 11.242, "beta": 108.61}, "sites": [["La", "4c", 0.25, 0.25, 0], ["La", "4e", 0, 0.2439, 0.25], ["Bi", "8f", 0.1347, 0.3526, 0.6375], ["O", "8f", 0.074, 0.3449, 0.0788], ["O", "8f", 0.1491, 0.4564, 0.8185], ["O", "8f", 0.1819, 0.0482, 0.3651]], "relaxed_in": "r²SCAN", "starting_structure": "a calculated one from the Alexandria database"}, "ground_state": {"method": "r²SCAN", "program": "dft", "energy_above_hull_meV_per_atom": 89, "magnetic_order": "none"}, "notes_on_the_results": {"notes": ["The remaining notes are on the crystal's structure and ground state.", "The crystal's relaxation began in space group Cc with 20 atoms in the primitive cell, and ended within 0.03 Å of the higher symmetry of space group C2/c.", "Another structure of this formula, one built by analogy with a form of LaAsO₃, in space group P2_1/m, lies 10 meV per atom below the crystal.", "Without spin–orbit coupling, a wide gap in r²SCAN of an oxide of Bi is typically within about 10% of the measured edge of absorption."]}, "run_times": {"this_property": ["r²SCAN single point with band energies, 5 runs (20 atoms, 30 k-points): from 23 s (bands at 57 k-points) to 3.0 min (bands at 301 k-points) on 16 vCPUs (AMD EPYC), summing to 8.7 min.", "r²SCAN single point with band energies (20 atoms, 30 k-points, bands at 1 k-point): 25 s on 4 vCPUs (AMD EPYC).", "BoltzTraP2, band interpolation and Boltzmann transport (20 atoms, 10 bands, 581 irreducible k-points): 6 s on 4 vCPUs (AMD EPYC).", "Together these used 2.3 vCPU-hours."]}}